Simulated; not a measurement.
{"material": "ZrO2, as a (001) film at +1% biaxial strain", "wanted": "its permittivity, stiffness and piezoelectric constants", "series": ["Fluorite oxides, in a cell of 32 formula units, as a (001) film at +1% strain: the host changes", "ZrO2, in a cell of 32 formula units, as a (001) film: the strain changes", "ZrO2, in a cell of 32 formula units, as a film at +1% strain: the film's plane changes"], "method": "Plane-wave PAW DFT in our DFT code, at 0 K, in a neutral periodic cell of 32 formula units, Zr32O64, with a smooth cutoff centred at 570 eV (510 in HSE06). Structures were searched with the learned potential PET-MAD, and relaxed on the forces of r²SCAN+rVV10. The film is a bulk cell with no surfaces, whose plane is held at this strain from the same composition's stress-free polar phase (positive is tensile). It can stretch and shear out of that plane. The other phases are clamped to that plane, each in the lowest of the orientations that fit it best. One that wasn't found may last in an orientation that fits less well. Values in r²SCAN, PBEsol and LDA are each relaxed again in that functional, on its own lattice. Gaps are between the last filled and the first empty level on four k-points that include Γ, after a search for lower electronic states, and HSE06's are on the r²SCAN+rVV10 structures. Optical permittivities and Born charges are by perturbation theory, on k-points that our DFT code refines. The ions' harmonic response, the stiffness and the Berry phases are by finite differences on the k-point (¼, ¼, ¼).", "definitions": "Permittivities are relative and at fixed strain, stiffnesses are at fixed field, and piezoelectric constants are the proper ones. All are those of one domain, with no part from moving walls, hopping defects or a change of phase. Axes 1, 2 and 3 are x, y and z, which lie along or near each cell's a, b and c. In the polar phase a is the long axis, and c points along the polarisation as counted from the fluorite structure. The tetragonal phase has a cell like the fluorite's, and its fourfold axis is that of its largest shift, which is usually a. d33f is along the normal of the film, with the plane across it clamped. A mean is a third of the trace. Stiffnesses are the slopes of the stress in the strained state, and C13 is that of σ3. The effective polar frequency is that at which one vibration with all the Born charges' strength would give the ions' part of the permittivity. The shifts are means along axis 3, for a field or a strain along it, and linearity is tested only there. Coordinations are Hoppe's effective ones.", "known_errors": ["Mean errors of r²SCAN+rVV10 against measurements at room temperature, with marks that were set beforehand: monoclinic and polar fluorites' static permittivity, 17% on 4 values (mark 25%); bulk yttria-stabilised zirconia's static permittivity, 21% on 4 values (mark 20%) and 44% on 1 change with doping, which misses; doped tetragonal and cubic films' static permittivity, 41% on 6 values (mark 25%), which misses; yttria-stabilised zirconia's optical permittivity, 9% on 1 value (mark 10%).", "For HfO2 and its alloys alone, the sizes were off by these amounts: static permittivity −31 to +145% (8 values).", "For ZrO2 and its alloys alone, the sizes were off by these amounts: static permittivity −11 to +27% (6 values); optical permittivity +9% (1 value).", "Laboratories differ by up to about half on these permittivities. Stiffnesses, piezoelectric constants, strained films and uncompensated vacancies weren't checked against measurements.", "Against denser k-meshes, in one or two doped cells, the semilocal permittivities, stiffnesses and e33 moved by 0.2% at most, and the shears' e by under 2%, but the one k-point splits tetragonal HfO2's two equal principal values by up to 6%.", "In 16 polar cells VASP, along our DFT code's patterns of shifts, differed on average by 2.9% in the ions' part of ε33, 3.7% in e33 and 0.6% in C33.", "In 3 doped hafnias, the standard deviation between two or three quasi-random arrangements was 0 to 2% in the monoclinic phase's mean static permittivity, 1 to 5% in the polar one's, 18 to 39% in the tetragonal one's and 7 to 43% in e33.", "In 5 doped zirconias, the standard deviation between two or three quasi-random arrangements was 0 to 1% in the monoclinic phase's mean static permittivity, 1 to 10% in the polar one's, 2 to 7% in the tetragonal one's and 3 to 32% in e33."], "phases": {"polar orthorhombic (Pca2₁)": {"mean_static_permittivity": {"r²SCAN+rVV10": 26.1, "r²SCAN": 27.1, "PBEsol": 27.6, "LDA": 25.5}, "static_permittivity_normal_to_the_film": {"r²SCAN+rVV10": 27.6, "r²SCAN": 28.6, "PBEsol": 28.3, "LDA": 26.1}, "static_permittivity_11_22_33": {"r²SCAN+rVV10": [22.0, 28.9, 27.6], "r²SCAN": [22.4, 30.3, 28.6], "PBEsol": [23.4, 31.0, 28.3], "LDA": [22.0, 28.4, 26.1]}, "mean_optical_permittivity": {"r²SCAN+rVV10": 5.06, "r²SCAN": 5.04, "PBEsol": 5.52, "LDA": 5.51}, "e33_C_per_m2": {"r²SCAN+rVV10": -1.98, "r²SCAN": -1.83, "PBEsol": -1.88, "LDA": -2.06}, "e31_C_per_m2": {"r²SCAN+rVV10": -2.26, "r²SCAN": -2.6, "PBEsol": -2.13, "LDA": -1.64}, "e32_C_per_m2": {"r²SCAN+rVV10": -2.01, "r²SCAN": -2.04, "PBEsol": -1.91, "LDA": -1.78}, "e15_C_per_m2": {"r²SCAN+rVV10": -0.39, "r²SCAN": -0.45, "PBEsol": -0.4, "LDA": -0.3}, "e24_C_per_m2": {"r²SCAN+rVV10": 0.66, "r²SCAN": 0.66, "PBEsol": 0.71, "LDA": 0.7}, "d33f_pm_per_V": {"r²SCAN+rVV10": -5.51, "r²SCAN": -5.01, "PBEsol": -5.4, "LDA": -5.8}, "C11_C22_C33_GPa": {"r²SCAN+rVV10": [327, 378, 359], "r²SCAN": [297, 376, 365], "PBEsol": [320, 366, 348], "LDA": [366, 385, 355]}, "C23_C13_C12_GPa": {"r²SCAN+rVV10": [116, 92, 116], "r²SCAN": [116, 83, 102], "PBEsol": [116, 95, 117], "LDA": [124, 114, 140]}, "C44_C55_C66_GPa": {"r²SCAN+rVV10": [86, 83, 116], "r²SCAN": [84, 75, 109], "PBEsol": [80, 78, 111], "LDA": [85, 89, 122]}, "gap_eV": {"r²SCAN+rVV10": 4.4, "r²SCAN": 4.41, "PBEsol": 3.87, "LDA": 3.89, "HSE06": 5.52}, "lattice_constants_A": {"r²SCAN+rVV10": [5.323, 5.111, 5.052], "r²SCAN": [5.339, 5.123, 5.068], "PBEsol": [5.309, 5.101, 5.039], "LDA": [5.266, 5.066, 4.996]}, "what_explains_them_in_r²SCAN+rVV10": {"volume_per_cation_site_A3": 34.37, "density_g_per_cm3": 5.953, "by_element": {"Zr": {"coordination": 6.7, "bond_A": 2.153, "bader_charge_e": 2.69, "mean_born_charge_e": 5.37, "shift_against_O_pm_per_MV_per_cm": 0.92, "shift_against_O_pm_per_percent_of_strain": -1.37}, "O": {"coordination": 3.4, "bond_A": 2.153, "bader_charge_e": -1.35, "mean_born_charge_e": -2.69}}, "mean_stress_in_the_plane_GPa": 4.3, "anions'_mean_polar_shift_A": 0.278, "effective_polar_frequency_per_cm": 297, "ions'_part_of_the_permittivity_33": {"linear": 22.6, "between fields of ±1 MV/cm": 22.6}, "with_the_ions_clamped": {"e33_C_per_m2": 0.64, "C33_GPa": 415}, "ions'_part_of_e33_C_per_m2": {"linear": -2.62, "between strains of ±0.5%": -2.63}}}, "tetragonal (P4₂/nmc)": {"orientation": "It has its fourfold axis in the film's plane.", "mean_static_permittivity": {"r²SCAN+rVV10": 62.9, "r²SCAN": 73.9, "PBEsol": 70.7, "LDA": 53.8}, "static_permittivity_normal_to_the_film": {"r²SCAN+rVV10": 82.4, "r²SCAN": 98.1, "PBEsol": 92.0, "LDA": 67.9}, "static_permittivity's_principal_values": {"r²SCAN+rVV10": [17.5, 82.4, 88.9], "r²SCAN": [17.4, 98.0, 106.2], "PBEsol": [18.6, 92.0, 101.5], "LDA": [19.0, 67.9, 74.5]}, "mean_optical_permittivity": {"r²SCAN+rVV10": 5.06, "r²SCAN": 5.03, "PBEsol": 5.52, "LDA": 5.52}, "gap_eV": {"r²SCAN+rVV10": 4.65, "r²SCAN": 4.66, "PBEsol": 4.07, "LDA": 4.07, "HSE06": 5.74}, "lattice_constants_A": {"r²SCAN+rVV10": [5.323, 5.111, 5.057], "r²SCAN": [5.339, 5.123, 5.07], "PBEsol": [5.309, 5.101, 5.042], "LDA": [5.266, 5.066, 5.001]}, "share_of_Hf_and_Zr_with_eight_bonds_of_those_that_vacancies_allow": {"r²SCAN+rVV10": 1.0, "r²SCAN": 1.0, "PBEsol": 1.0, "LDA": 1.0}, "what_explains_them_in_r²SCAN+rVV10": {"volume_per_cation_site_A3": 34.4, "density_g_per_cm3": 5.948, "by_element": {"Zr": {"coordination": 6.1, "bond_A": 2.144, "bader_charge_e": 2.69, "mean_born_charge_e": 5.41, "shift_against_O_pm_per_MV_per_cm": 3.27}, "O": {"coordination": 3.1, "bond_A": 2.144, "bader_charge_e": -1.35, "mean_born_charge_e": -2.71}}, "mean_stress_in_the_plane_GPa": 4.9, "anions'_mean_tetragonal_shift_along_a_b_c_A": [0.31, 0.0, 0.0], "effective_polar_frequency_per_cm": 180, "ions'_part_of_the_permittivity_33": {"linear": 77.1, "between fields of ±1 MV/cm": 76.2}}}, "monoclinic (P2₁/c)": {"orientation": "It has its long axis (when stress-free) along the film's normal and its twofold axis in the film's plane.", "mean_static_permittivity": {"r²SCAN+rVV10": 20.6, "r²SCAN": 21.1, "PBEsol": 21.5, "LDA": 20.1}, "static_permittivity_normal_to_the_film": {"r²SCAN+rVV10": 16.8, "r²SCAN": 17.3, "PBEsol": 17.4, "LDA": 16.4}, "static_permittivity's_principal_values": {"r²SCAN+rVV10": [16.5, 22.2, 23.1], "r²SCAN": [17.0, 22.9, 23.3], "PBEsol": [17.2, 23.1, 24.1], "LDA": [16.2, 21.4, 22.8]}, "mean_optical_permittivity": {"r²SCAN+rVV10": 4.92, "r²SCAN": 4.89, "PBEsol": 5.34, "LDA": 5.33}, "gap_eV": {"r²SCAN+rVV10": 4.19, "r²SCAN": 4.15, "PBEsol": 3.6, "LDA": 3.64, "HSE06": 5.26}, "lattice_constants_A": {"r²SCAN+rVV10": [5.323, 5.111, 5.239], "r²SCAN": [5.339, 5.123, 5.272], "PBEsol": [5.309, 5.101, 5.243], "LDA": [5.266, 5.066, 5.192]}, "what_explains_them_in_r²SCAN+rVV10": {"angles_deg": [81.0, 90.0, 90.0], "volume_per_cation_site_A3": 35.2, "density_g_per_cm3": 5.813, "by_element": {"Zr": {"coordination": 6.8, "bond_A": 2.15, "bader_charge_e": 2.68, "mean_born_charge_e": 5.3, "shift_against_O_pm_per_MV_per_cm": 0.48}, "O": {"coordination": 3.4, "bond_A": 2.15, "bader_charge_e": -1.34, "mean_born_charge_e": -2.65}}, "mean_stress_in_the_plane_GPa": 3.4, "effective_polar_frequency_per_cm": 339, "ions'_part_of_the_permittivity_33": {"linear": 12.1, "between fields of ±1 MV/cm": 12.1}}}}, "changes": {"from": "ZrO2, as a (001) film at 0% biaxial strain", "the polar phase's static permittivity normal to the film": {"r²SCAN+rVV10": 0.9, "r²SCAN": 1.0, "PBEsol": 0.9, "LDA": 0.6, "methods_agree_on_the_sign": "yes"}, "the polar phase's e33, in C/m²": {"r²SCAN+rVV10": -0.32, "r²SCAN": -0.34, "PBEsol": -0.31, "LDA": -0.28, "methods_agree_on_the_sign": "yes"}, "the polar phase's d33 with its plane clamped, in pm/V": {"r²SCAN+rVV10": -1.09, "r²SCAN": -1.1, "PBEsol": -1.1, "LDA": -1.03, "methods_agree_on_the_sign": "yes"}, "the tetragonal phase's static permittivity normal to the film, with its fourfold axis in the film's plane": {"r²SCAN+rVV10": 12.7, "r²SCAN": 16.4, "PBEsol": 15.6, "LDA": 9.6, "methods_agree_on_the_sign": "yes"}, "the monoclinic phase's static permittivity normal to the film, with its long axis (when stress-free) along the film's normal and its twofold axis in the film's plane": {"r²SCAN+rVV10": 0.4, "r²SCAN": 0.5, "PBEsol": 0.4, "LDA": 0.4, "methods_agree_on_the_sign": "yes"}}, "r²SCAN+rVV10_structure_of_the_polar_phase": {"cell_A": [[10.647, 0.0, 0.0], [0.0, 10.223, 0.0], [-0.002, -0.002, 10.105]], "fractional_positions": {"Zr": "0.9849 0.9920 0.0000; 0.9849 0.9920 0.5000; 0.0151 0.7580 0.7500; 0.0151 0.7580 0.2500; 0.9849 0.4920 0.0000; 0.9849 0.4920 0.5000; 0.0151 0.2580 0.7500; 0.0151 0.2580 0.2500; 0.7652 0.9920 0.7500; 0.7652 0.9920 0.2500; 0.7348 0.7580 0.0000; 0.7348 0.7580 0.5000; 0.7652 0.4920 0.7500; 0.7652 0.4920 0.2500; 0.7348 0.2580 0.0000; 0.7348 0.2580 0.5000; 0.4849 0.9920 0.0000; 0.4849 0.9920 0.5000; 0.5151 0.7580 0.7500; 0.5151 0.7580 0.2500; 0.4849 0.4920 0.0000; 0.4849 0.4920 0.5000; 0.5151 0.2580 0.7500; 0.5151 0.2580 0.2500; 0.2652 0.9920 0.7500; 0.2652 0.9920 0.2500; 0.2348 0.7580 0.0000; 0.2348 0.7580 0.5000; 0.2652 0.4920 0.7500; 0.2652 0.4920 0.2500; 0.2348 0.2580 0.0000; 0.2348 0.2580 0.5000", "O": "0.8639 0.8575 0.8745; 0.8861 0.8575 0.6245; 0.8639 0.8575 0.3745; 0.8861 0.8575 0.1245; 0.9331 0.5912 0.8206; 0.8170 0.5912 0.5705; 0.9331 0.5912 0.3206; 0.8170 0.5912 0.0705; 0.8639 0.3575 0.8745; 0.8861 0.3575 0.6245; 0.8639 0.3575 0.3745; 0.8861 0.3575 0.1245; 0.9331 0.0912 0.8206; 0.8170 0.0912 0.5705; 0.9331 0.0912 0.3206; 0.8170 0.0912 0.0705; 0.6139 0.8925 0.8745; 0.6361 0.8925 0.6245; 0.6139 0.8925 0.3745; 0.6361 0.8925 0.1245; 0.6830 0.6588 0.8205; 0.5669 0.6589 0.5706; 0.6830 0.6588 0.3205; 0.5669 0.6589 0.0706; 0.6139 0.3925 0.8745; 0.6361 0.3925 0.6245; 0.6139 0.3925 0.3745; 0.6361 0.3925 0.1245; 0.6830 0.1588 0.8205; 0.5669 0.1589 0.5706; 0.6830 0.1588 0.3205; 0.5669 0.1589 0.0706; 0.3639 0.8575 0.8745; 0.3861 0.8575 0.6245; 0.3639 0.8575 0.3745; 0.3861 0.8575 0.1245; 0.4331 0.5912 0.8206; 0.3170 0.5912 0.5705; 0.4331 0.5912 0.3206; 0.3170 0.5912 0.0705; 0.3639 0.3575 0.8745; 0.3861 0.3575 0.6245; 0.3639 0.3575 0.3745; 0.3861 0.3575 0.1245; 0.4331 0.0912 0.8206; 0.3170 0.0912 0.5705; 0.4331 0.0912 0.3206; 0.3170 0.0912 0.0705; 0.1139 0.8925 0.8745; 0.1361 0.8925 0.6245; 0.1139 0.8925 0.3745; 0.1361 0.8925 0.1245; 0.1830 0.6588 0.8205; 0.0669 0.6589 0.5706; 0.1830 0.6588 0.3205; 0.0669 0.6589 0.0706; 0.1139 0.3925 0.8745; 0.1361 0.3925 0.6245; 0.1139 0.3925 0.3745; 0.1361 0.3925 0.1245; 0.1830 0.1588 0.8205; 0.0669 0.1589 0.5706; 0.1830 0.1588 0.3205; 0.0669 0.1589 0.0706"}}, "run_times": ["one phase's search with PET-MAD, and its r²SCAN+rVV10 relaxations in our DFT code, 3 runs (96 atoms): 53 to 91 s each on 4 vCPUs (AMD EPYC).", "one phase's r²SCAN+rVV10 relaxations in our DFT code as a clamped film, with starts and steps from PET-MAD, 3 runs (96 atoms): 65 to 216 s each on 4 vCPUs (AMD EPYC).", "r²SCAN+rVV10 relaxations and responses to fields and strains, for 3 phases, in our DFT code (96 atoms): 4,907 s on 8 vCPUs (AMD EPYC).", "the phases relaxed again in r²SCAN, in our DFT code, with steps from PET-MAD (96 atoms): 217 s on 4 vCPUs (AMD EPYC).", "r²SCAN relaxations and responses to fields and strains, for 3 phases, in our DFT code (96 atoms): 2,376 s on 8 vCPUs (AMD EPYC).", "the phases relaxed again in PBEsol, in our DFT code, with steps from PET-MAD (96 atoms): 141 s on 4 vCPUs (AMD EPYC).", "PBEsol relaxations and responses to fields and strains, for 3 phases, in our DFT code (96 atoms): 1,902 s on 8 vCPUs (AMD EPYC).", "the phases relaxed again in LDA, in our DFT code, with steps from PET-MAD (96 atoms): 209 s on 4 vCPUs (AMD EPYC).", "LDA relaxations and responses to fields and strains, for 3 phases, in our DFT code (96 atoms): 1,784 s on 8 vCPUs (AMD EPYC).", "HSE06 single points in our DFT code, with a search for lower electronic states (96 atoms): 25 s on one H200."]}